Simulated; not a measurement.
{"formula": "BaIn2F8", "space_group": "C2/m", "property": "refractive index and optical absorption", "method": {"name": "r²SCAN by independent particles, moved to HSE06's gap, without excitons, local fields, phonons or spin–orbit coupling", "program": "dft", "known_error": "In our tests on 54 crystals with direct gaps over 1.2 eV, it missed the refractive index measured below the gap by 3% on average, while Abbe numbers were about a quarter too high, and absorption near the edge was often only half the measured."}, "notes": ["The onsets rest on HSE06's gap, which is too narrow in such halides, and leave out excitons, which lower a real edge and so take back part of that error. In our tests on five, that gap lay from 1.5 eV under the measured edge of absorption to 0.3 above it.", "The remaining notes are on the crystal's structure and ground state.", "The gap of a halide in r²SCAN is typically 25 to 35% too narrow, by our tests."], "structure": {"cell": {"a": 6.734, "b": 10.263, "c": 4.159, "beta": 98.75}, "sites": [["Ba", "2a", 0, 0, 0], ["In", "4h", 0, 0.3256, 0.5], ["F", "4g", 0, 0.2648, 0], ["F", "4i", 0.3978, 0, 0.2272], ["F", "8j", 0.1882, 0.1415, 0.5608]], "relaxed_in": "r²SCAN", "starting_structure": "a calculated one, made by putting other elements into a structure from the Materials Project or the Crystallography Open Database and relaxing it with the learned potential PET-OMat"}, "values": {"refractive_index_at_long_wavelengths": 1.58, "electronic_permittivity": 2.49, "refractive_index_at_589_nm": 1.59, "refractive_index_at_589_nm_by_polarisation": {"at 34° from c": 1.58, "at 25° from a": 1.59, "along b": 1.6}, "birefringence_at_long_wavelengths": 0.017, "birefringence_at_589_nm": 0.018, "abbe_number": 78, "onset_of_direct_absorption_at_1_per_μm_eV": 6.3, "onset_above_band_gap_eV": 0.17, "onset_of_direct_absorption_at_10_per_μm_eV": 7.24, "direct_absorption_at_589_nm_per_μm": 0, "efficiency_of_an_ideal_solar_cell_0.5_μm_thick_by_direct_absorption_percent": 0.0}, "ground_state": {"method": "r²SCAN", "program": "dft", "energy_above_hull_meV_per_atom": 0, "magnetic_order": "none"}, "notes_on_the_results": {"notes": ["Every transition is moved up by 1.40 eV, which makes the least direct gap 6.14 eV, as in HSE06. That is also its band gap.", "The transition across r²SCAN's least direct gap, at Γ, is weak: its Kane energy 2|p|²/m is 0.82 eV, as a mean over polarisations. The first transition at that point whose mean Kane energy is 1 eV or more lies 0.62 eV higher.", "Some polarisation reaches 1 per μm at 6.16 eV, and at 6.79 eV all of them do, a spread of 0.63 eV. The first polarisation lies at 32° from c and the last at 39° from a, 88° apart.", "Up to 13 eV, the mean ε₂, smoothed, has peaks of 1.2 at 9.1 eV and 2.6 at 12.3 eV."]}, "run_times": {"this_property": ["HSE06 single point with band energies (11 atoms, 36 k-points, bands at 6 k-points): 18 s on 16 vCPUs (AMD EPYC).", "r²SCAN single point with independent-particle optics, 2 runs (11 atoms, 144 k-points): 13 s (1 k-point for the optics, 26 empty bands) and 5.0 min (37 empty bands) on 4 vCPUs (AMD EPYC).", "Together these used 25 vCPU-minutes."]}}